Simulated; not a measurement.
{"formula": "Ca2Au2Pb", "space_group": "P4/mbm", "property": "electric field gradients and quadrupole couplings", "method": {"name": "r²SCAN", "program": "dft", "known_error": "These runs use's own PAW data, which differ from the ground state's."}, "notes": ["The gradients are for atoms at rest. Vzz is the tensor's principal value of largest size. A coupling is the size of eQVzz/h, for the isotope's tabulated quadrupole moment Q (Stone, IAEA, INDC(NDS)-0833, 2021).", "Spin–orbit coupling is left out, which can move the gradients at and beside Au and Pb. In our tests it moved some heavy elements' by next to nothing, and Bi's in Bi₂Se₃ by over half.", "We haven't compared a gradient at Pb with measurement, so the known error doesn't cover it."], "caution": "Some of these results are doubtful; see the notes after them.", "structure": {"cell": {"a": 8.086, "c": 3.808}, "sites": [["Ca", "4g", 0.1738, 0.6738, 0], ["Au", "4h", 0.3771, 0.8771, 0.5], ["Pb", "2b", 0, 0, 0.5]], "relaxed_in": "r²SCAN", "starting_structure": "a measured one from the Crystallography Open Database"}, "values": {"sites": {"Ca": {"Vzz_1e21_V_per_m2": 1.99, "asymmetry": 0.32, "isotope": "43Ca", "quadrupole_coupling_size_MHz": 1.97, "highest_NQR_line_MHz": 0.417}, "Au": {"Vzz_1e21_V_per_m2": 23.8, "asymmetry": 0.27, "Vzz_axis": "along c", "isotope": "197Au", "quadrupole_coupling_size_MHz": 314, "highest_NQR_line_MHz": 159}, "Pb": {"Vzz_1e21_V_per_m2": 13.3, "asymmetry": 0.0}}}, "ground_state": {"method": "r²SCAN", "program": "dft", "energy_above_hull_meV_per_atom": 0, "magnetic_order": "none"}, "notes_on_the_results": {"notes": ["By Löwdin's projections in the DFT code, Au's d orbitals hold 9.70 electrons, and dxy + dx²−y² − (dxz + dyz)/2 − dz² is 0.00, with z along the axis of Vzz. These counts move charge from anions to cations, so they compare only between sites with like neighbours, and to about 0.03 electron. A positive imbalance makes Vzz more positive, but uneven p orbitals, which aren't counted, often outweigh it.", "The gradient at Au is less sure than the known error says. Those of linear gold(I) were 11 to 38% too small, and those of square-planar gold(III) up to 1.9 mm/s off, most of all where the measured one is near zero.", "At Ca and Pb, a coarser mesh of k-points may change the gradient by up to a quarter, or by 0.04 × 10²¹ V/m² where it is small."]}, "run_times": {"this_property": ["r²SCAN single point with electric field gradients (10 atoms, 1,470 k-points): 88 s on 4 vCPUs (Intel Xeon).", "r²SCAN single point with electric field gradients on a coarser k-mesh as a check (10 atoms, 704 k-points): 15 s on 4 vCPUs (AMD EPYC).", "r²SCAN single point (10 atoms, 350 k-points): 25 s on 4 vCPUs (AMD EPYC).", "Together these used 8.5 vCPU-minutes."]}}